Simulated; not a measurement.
{"formula": "HgCd4Te5", "space_group": "R3m", "property": "phonon spectrum", "method": {"name": "harmonic phonons by finite displacements in r²SCAN+rVV10", "program": "The DFT code for the forces and phonopy 4.13 for the dynamical matrices, with our own scripts for the force constants, their interpolation and the sums", "known_error": "In our tests of r²SCAN on insulators without moments, the highest optical frequency at Γ, without any longitudinal shift, was typically 1.3% from the measured one (91 crystals) and the entropy at 298 K 1.2% (62), with nine in ten within about 6 and 4%, but one soft polar mode was 30% too low. Those tests had phonopy's usual interpolation, and not this one, which hasn't been tested against measurement. It's least sure for the softest sound waves, which it can make too stiff or too soft, and so for the displacements, above all in layers, chains or molecules."}, "notes": ["The force constants are from frozen waves at 4 distinct wavevectors, on a superlattice that is at least 9 Å across.", "The LO–TO splitting is from Born charges and ε∞ found by perturbation theory with r²SCAN.", "The optical frequencies at Γ are without the shift of the longitudinal modes.", "On a superlattice under 10 Å across the displacements may be off by 5% or more, since it has few of the long waves on which they rest.", "The sums over the modes are given whether or not the crystal survives to each temperature, and leave out anharmonicity and thermal expansion.", "An instability between the calculated wavevectors could be missed, as could a weak one to a uniform strain.", "The Debye temperature is that of a Debye spectrum with the same mean frequency, and can lie far from the usual one, which rests on the sound waves.", "Wavevectors q are in the reciprocal axes of the conventional cell.", "The values leave out spin–orbit coupling.", "The remaining notes are on the crystal's structure and ground state.", "The ground state's two gaps alone don't show whether spin–orbit coupling has inverted the bands.", "Without spin–orbit coupling, a narrow gap in r²SCAN+rVV10 of a compound of Sb, Te, Hg or Tl can be too wide as well as too narrow.", "With spin–orbit coupling a gap in r²SCAN+rVV10 is usually too narrow, unless the bands are inverted, so it needn't be nearer the real one than the gap without."], "values": {"has_imaginary_modes": false, "highest_frequency_cm-1": 164, "optical_frequencies_at_gamma_cm-1": [17, 17, 20, 20, 24, 24, 26, 26, 53, 59, 90, 100, 114, 114, 130, 141, 141, 142, 142, 144, 144, 144, 144, 144, 149, 156, 160], "highest_longitudinal_frequency_at_gamma_cm-1": 164, "frequencies_at_zone_boundary_cm-1": {"q = (0, 0, 3/2)": [11, 11, 12, 12, 20, 20, 25, 25, 26, 26, 28, 30, 74, 83, 102, 114, 114, 137, 141, 141, 142, 142, 143, 143, 144, 144, 149, 155, 160, 164], "q = (1/2, 0, 1/2)": [16, 21, 28, 28, 32, 32, 33, 37, 41, 44, 86, 100, 105, 110, 119, 127, 129, 134, 136, 138, 141, 145, 145, 146, 147, 148, 148, 150, 151, 152], "q = (0, 1/2, 1)": [16, 22, 29, 30, 31, 33, 33, 35, 40, 44, 87, 102, 103, 107, 120, 127, 130, 134, 136, 138, 142, 144, 144, 146, 147, 148, 148, 149, 151, 153]}, "dispersion_cm-1": {"(ζ, 0, 0)": {"ζ = 0": [0, 0, 0, 17, 17, 20, 20, 24, 24, 26, 26, 53, 59, 90, 100, 114, 119, 130, 141, 142, 142, 143, 144, 144, 144, 144, 149, 156, 160, 161], "ζ = 3/4*": [16, 22, 23, 27, 27, 31, 31, 33, 45, 51, 62, 73, 83, 91, 104, 121, 128, 130, 139, 143, 143, 144, 145, 145, 146, 147, 150, 151, 154, 157], "ζ = 3/2": [16, 22, 29, 30, 31, 33, 33, 35, 40, 44, 87, 102, 103, 107, 120, 127, 130, 134, 136, 138, 142, 144, 144, 146, 147, 148, 148, 149, 151, 153]}, "(ζ, ζ, 0)": {"ζ = 0": [0, 0, 0, 17, 17, 20, 20, 24, 24, 26, 26, 53, 59, 90, 100, 114, 119, 130, 141, 142, 142, 143, 144, 144, 144, 144, 149, 156, 160, 161], "ζ = 1/3*": [18, 25, 31, 32, 33, 46, 59, 59, 60, 60, 84, 101, 106, 106, 106, 125, 128, 130, 131, 131, 137, 137, 148, 148, 148, 149, 153, 153, 153, 155], "ζ = 1/2": [16, 22, 29, 30, 31, 33, 33, 35, 40, 44, 87, 102, 103, 107, 120, 127, 130, 134, 136, 138, 142, 144, 144, 146, 147, 148, 148, 149, 151, 153]}, "(0, 0, ζ)": {"ζ = 0": [0, 0, 0, 17, 17, 20, 20, 24, 24, 26, 26, 53, 59, 90, 100, 114, 114, 137, 141, 141, 142, 142, 144, 144, 144, 144, 149, 155, 160, 164], "ζ = 3/4*": [6, 6, 15, 15, 15, 20, 20, 24, 24, 26, 26, 43, 68, 87, 101, 114, 114, 137, 141, 141, 142, 142, 143, 143, 144, 144, 149, 155, 160, 164], "ζ = 3/2": [11, 11, 12, 12, 20, 20, 25, 25, 26, 26, 28, 30, 74, 83, 102, 114, 114, 137, 141, 141, 142, 142, 143, 143, 144, 144, 149, 155, 160, 164]}}, "density_of_states": {"bin_width_cm-1": 10, "percent_of_modes": [0, 4, 9, 11, 6, 4, 1, 2, 3, 3, 5, 2, 7, 8, 24, 10, 0]}, "mean_frequency_cm-1": 98, "mean_frequency_by_element_cm-1": {"Hg": 59, "Cd": 95, "Te": 107}, "debye_temperature_of_the_mean_frequency_K": 187, "widest_gap_cm-1": 0, "zero_point_energy_meV_per_atom": 18.1, "vibrational_free_energy_meV_per_atom": {"50 K": 16, "100 K": 6, "200 K": -28, "298 K": -73, "600 K": -257, "1000 K": -560}, "vibrational_entropy_J_per_K_mol_atoms": {"50 K": 11.9, "100 K": 24.0, "200 K": 39.5, "298 K": 49.1, "600 K": 66.4, "1000 K": 79.0}, "isochoric_heat_capacity_J_per_K_mol_atoms": {"50 K": 13.7, "100 K": 20.6, "200 K": 23.7, "298 K": 24.4, "600 K": 24.8, "1000 K": 24.9}, "isochoric_specific_heat_at_298_K_J_per_g_K": 0.189, "mean_on_site_force_constant_N_per_m": {"Hg": 63, "Cd": 77, "Te": 103}, "rms_displacement_along_one_axis_at_298_K_Å": {"Hg": 0.212, "Cd": 0.168, "Te": 0.15}, "rms_displacement_along_one_axis_at_0_K_Å": {"Hg": 0.05, "Cd": 0.05, "Te": 0.044}, "rms_displacement_by_axis_at_298_K_Å": {"Hg": {"c": 0.222, "perpendicular to c": 0.206}, "Cd": {"c": 0.173, "perpendicular to c": 0.165}, "Te": {"c": 0.155, "perpendicular to c": 0.148}}}, "structure": {"cell": {"a": 4.61, "c": 56.435}, "sites": [["Hg", "3a", 0, 0, 0], ["Cd", "3a", 0, 0, 0.2], ["Cd", "3a", 0, 0, 0.3999], ["Cd", "3a", 0, 0, 0.5999], ["Cd", "3a", 0, 0, 0.8], ["Te", "3a", 0, 0, 0.0501], ["Te", "3a", 0, 0, 0.25], ["Te", "3a", 0, 0, 0.45], ["Te", "3a", 0, 0, 0.6499], ["Te", "3a", 0, 0, 0.85]], "relaxed_in": "r²SCAN+rVV10", "starting_structure": "a calculated one from the Alexandria database"}, "ground_state": {"method": "r²SCAN+rVV10", "program": "dft", "energy_above_hull_meV_per_atom": 2, "magnetic_order": "none"}, "notes_on_the_results": {"notes": ["For the interpolation, each force constant, apart from the dipoles' part, which is summed by Ewald's method, is shared among its pair's periodic images, with weights that fall as the seventh power of their distance, and the shares are then adjusted to meet Born and Huang's conditions of rotational invariance and zero stress. That leaves the modes at the superlattice's own wavevectors as they were calculated.", "The zone's boundary is listed only where a wave doubles the cell. The softest mode there has 43% of its kinetic energy on Te, 38% on Hg and 19% on Cd, and moves the atoms mostly perpendicular to c.", "The spectrum has no gap wider than 6 cm⁻¹.", "The dispersion's lines are in the reciprocal axes of the conventional cell, and run from Γ up to the wave that doubles the primitive cell. A point with * is interpolated, which is least sure for the lowest branches, and can make a real mode imaginary, or an imaginary one real. At ζ = 0 the longitudinal modes have their shift for that direction. On a superlattice under 10 Å across, a low mode with * can be off by half or more, as one was in our test of HfVGe."]}, "run_times": {"this_property": ["r²SCAN+rVV10 single point (10 atoms, 200 k-points): 40 s on 4 vCPUs (AMD EPYC).", "r²SCAN+rVV10 single point, 70 runs: from 26 s (10 atoms, 200 k-points) to 1.8 min (20 atoms, 100 k-points) on 16 vCPUs, summing to 71 min.", "r²SCAN DFPT permittivity and Born charges with their ground state (10 atoms, 128 k-points, further k-points of its own for the field's response): 1.7 min on 16 vCPUs (AMD EPYC).", "phonopy, phonon spectrum and thermal properties from given force constants (10 atoms): 2 s on 4 vCPUs (Intel Xeon).", "phonopy, phonon spectrum and thermal properties from given force constants (10 atoms): 7 s on 1 vCPU (Intel Xeon).", "phonopy, phonon density of states from given force constants (10 atoms): 2 s on 1 vCPU (Intel Xeon).", "phonopy, phonon dispersion from given force constants (10 atoms): 1 s on 1 vCPU (Intel Xeon).", "Together these used 19 vCPU-hours."]}}